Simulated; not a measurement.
{"formula": "C8H17N5O2", "space_group": "P-1", "property": "band gap", "method": {"name": "HSE06, without phonons or spin–orbit coupling, but for the values that name the coupling", "program": "dft", "known_error": "In our tests on crystals of molecules or rare-gas atoms, HSE06's gap was 2 to 4.6 eV narrower than our G₀W₀'s and 3.8 narrower than one measured band gap, though 0.3 above one edge of absorption."}, "notes": ["HSE06's band edges were sought on its k-mesh, at points where the ground state's bands lie at or near their edges, and where its own levels pointed to a narrower gap. So a place that symmetry doesn't fix is usually taken from those bands, and is only rough.", "Coordinates of k are in the reciprocal axes of the conventional cell."], "values": {"band_gap_eV": 5.23, "gap_type": "indirect", "valence_top_at": "zone-boundary point k = (0, 0.5, −0.5)", "conduction_bottom_at": "zone-boundary point k = (0.5, 0.5, 0)", "least_direct_gap_eV": 5.3, "least_direct_gap_at": "near k = (0, 0.38, −0.4)", "band_gap_with_spin_orbit_eV": 5.23}, "structure": {"cell": {"a": 5.757, "b": 8.879, "c": 10.462, "alpha": 89.27, "beta": 75.91, "gamma": 84.45}, "sites": [["C", "2i", 0.007, 0.328, 0.3866], ["C", "2i", 0.0735, 0.242, 0.4981], ["C", "2i", 0.0812, 0.1405, 0.8447], ["C", "2i", 0.1, 0.3914, 0.1702], ["C", "2i", 0.1139, 0.9912, 0.77], ["C", "2i", 0.1767, 0.8131, 0.0819], ["C", "2i", 0.2563, 0.5162, 0.6962], ["C", "2i", 0.3728, 0.9506, 0.6954], ["H", "2i", 0.0003, 0.9976, 0.6997], ["H", "2i", 0.0546, 0.9001, 0.8382], ["H", "2i", 0.0707, 0.7463, 0.4123], ["H", "2i", 0.1179, 0.1224, 0.4708], ["H", "2i", 0.1456, 0.2302, 0.7764], ["H", "2i", 0.1925, 0.1331, 0.9161], ["H", "2i", 0.1848, 0.7068, 0.0283], ["H", "2i", 0.2352, 0.2826, 0.5173], ["H", "2i", 0.2055, 0.43, 0.9716], ["H", "2i", 0.2439, 0.8987, 0.0095], ["H", "2i", 0.3813, 0.8868, 0.1881], ["H", "2i", 0.3914, 0.8427, 0.6424], ["H", "2i", 0.4064, 0.3117, 0.0376], ["H", "2i", 0.3613, 0.1542, 0.2372], ["H", "2i", 0.4286, 0.0382, 0.6219], ["H", "2i", 0.42, 0.5719, 0.4167], ["H", "2i", 0.4824, 0.6273, 0.2506], ["O", "2i", 0.3355, 0.7875, 0.1676], ["O", "2i", 0.4725, 0.0594, 0.2163], ["N", "2i", 0.1104, 0.5241, 0.8179], ["N", "2i", 0.1659, 0.3137, 0.27], ["N", "2i", 0.2032, 0.5886, 0.5897], ["N", "2i", 0.2544, 0.3824, 0.0521], ["N", "2i", 0.4657, 0.4318, 0.6754]], "relaxed_in": "r²SCAN+rVV10", "starting_structure": "a measured one from the Crystallography Open Database"}, "ground_state": {"method": "r²SCAN+rVV10", "program": "dft", "energy_above_hull_meV_per_atom": 111, "band_gap_eV": 4.29, "magnetic_order": "none"}, "notes_on_the_results": {"notes": ["Spin–orbit coupling doesn't change the gap in r²SCAN on this structure, and so is taken not to change HSE06's.", "The remaining notes are on the crystal's structure and ground state.", "Its volume ends 6% smaller than in the measured structure from which it began. The calculation leaves out thermal and zero-point expansion."]}, "run_times": {"this_property": ["HSE06 single point with band energies (64 atoms, 16 k-points, bands at 6 k-points): 45 s on 32 vCPUs (Intel Xeon).", "r²SCAN single point, 2 runs (64 atoms): 9 s (20 k-points) and 24 s (84 k-points) on 16 vCPUs (Intel Xeon).", "r²SCAN single point with band energies, 3 runs (64 atoms, 20 k-points): from 20 s (bands at 30 k-points) to 38 s (bands at 105 k-points) on 16 vCPUs (Intel Xeon), summing to 79 s.", "r²SCAN+SOC single point with band energies (64 atoms, 20 k-points, with a search for the band edges over many further k-points): 62 s on 16 vCPUs (Intel Xeon).", "Together these used 70 vCPU-minutes.", "Of these, the runs added for a study of the band edges with spin–orbit coupling (methods run: r²SCAN, r²SCAN+SOC) used 46 vCPU-minutes.", "A calculation may also rest on runs that weren't added for it."]}}